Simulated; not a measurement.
{"formula": "Zr6Ni7Al16", "space_group": "Fm-3m", "property": "orbital make-up of the electronic states", "method": {"name": "r²SCAN, with Löwdin's projections of the states", "program": "our DFT code", "known_error": "In our tests on 61 crystals, our DFT code and VASP agreed within 0.05 eV on a centre and 1 point on a share nine times in ten, but another choice of orbitals often changes a share by 10 to 60% of itself, and typically moves a centre by 0.1 eV, or by 0.3 for an early metal's d and 0.7 for a metal's p."}, "notes": ["Our DFT code projects the states on free atoms' orbitals, made orthogonal by Löwdin's method, and our own script averages over energy, so counts and shares are approximate.", "A shell's centre is the mean energy of the middle 80% of its filled states, over all its element's atoms, and its marks are the means around their 10% and 90% points. Its count includes its share of the bonds, so a formally empty shell has one too.", "Energies are from the Fermi level, and states are counted down to −12 eV, or −17 for Zr 4d and Al 3p. A shell may have gaps between its marks, so its centre is a mean and needn't be a level. Weight in a distant band can pull a mark far out, and the centre too.", "Densities of states are of both spins, and are converged to about 5%, except beside narrow peaks and in dips. Those at the Fermi level are averaged over about 0.1 eV, so beside a steep edge they take in its tail.", "The rest of the states lies in shells that aren't named, such as most elements' outer s, or in no orbital, as between the atoms. Most metals' empty p shells aren't projected on, so their neighbours' counts and shares take in part of that weight."], "values": {"filled_shells": {"Zr 4d": {"electrons_per_atom": 3.2, "centre_eV": -1.77, "lower_mark_eV": -4.9, "upper_mark_eV": -0.2}, "Ni 3d": {"electrons_per_atom": 8.9, "centre_eV": -2.39, "lower_mark_eV": -3.7, "upper_mark_eV": -1.2}, "Al 3p": {"electrons_per_atom": 2.3, "centre_eV": -3.75, "lower_mark_eV": -7.9, "upper_mark_eV": -0.9}}, "states_at_the_fermi_level_per_eV_per_atom": 0.43, "mean_states_per_eV_per_atom_in_ranges_from_the_fermi_level": {"−1.5 to 0 eV": 0.63, "−0.3 to 0 eV": 0.61, "0 to 0.3 eV": 0.27, "0 to 1.5 eV": 0.39}, "shares_at_the_fermi_level_percent": {"Zr 4d": 48, "Al 3p": 26, "Ni 3d": 15, "the rest": 11}, "states_at_the_fermi_level_per_eV_per_atom_of_its_element": {"Zr 4d": 1.01, "Ni 3d": 0.26, "Al 3p": 0.2}}, "structure": {"cell": {"a": 12.017}, "sites": [["Zr", "24e", 0.3081, 0, 0], ["Ni", "4a", 0, 0, 0], ["Ni", "24d", 0, 0.25, 0.25], ["Al", "32f", 0.1191, 0.1191, 0.1191], ["Al", "32f", 0.333, 0.333, 0.333]], "relaxed_in": "r²SCAN", "starting_structure": "a calculated one from the Materials Project"}, "ground_state": {"method": "r²SCAN", "program": "our DFT code", "energy_above_hull_meV_per_atom": 0, "magnetic_order": "none"}, "notes_on_the_results": {"notes": ["Within 1.5 eV of the Fermi level the density of states, per eV and atom and averaged over about 0.1 eV, is highest (0.89) at −1.20 eV. Within 1.5 eV of the Fermi level it is lowest (0.14) at +0.40 eV."]}, "run_times": {"this_property": ["Our DFT code, r²SCAN single point with density of states (29 atoms, 5×5×5 k-mesh, 10×10×10 k-mesh for the density of states): 29 s on 16 vCPUs (AMD EPYC)."]}}